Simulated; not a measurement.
{"formula": "GaCrSe3", "space_group": "Pnma", "property": "effective masses", "method": {"name": "r²SCAN without spin–orbit coupling or phonons, as the bare bands' conductivity masses, averaged over each edge's carriers at 300 K", "program": "The DFT code and BoltzTraP2 26.3.1", "known_error": "We have no test on magnets or on bands as narrow as its electrons', whose masses depend strongly on the functional, and whose real carriers often hop as small polarons."}, "notes": ["A carrier's mass is the harmonic mean over directions.", "The distance to the next band is the least at one k-point, among the states within 0.1 eV of the edge.", "The moments are held in their order, which a real crystal may have lost at 300 K. Another order, even of nearly the same energy, can halve or double a heavy mass.", "Coordinates of k are in the reciprocal axes of the conventional cell.", "The remaining notes are on the crystal's structure and ground state.", "r²SCAN can choose the wrong magnetic order, or give one to a crystal that really has none."], "caution": "The crystal's structure or ground state is in some doubt; see the notes after the results.", "structure": {"cell": {"a": 10.268, "b": 3.762, "c": 12.494}, "sites": [["Ga", "4c", 0.2344, 0.25, 0.2066], ["Cr", "4c", 0.4032, 0.25, 0.89], ["Se", "4c", 0.2655, 0.25, 0.3955], ["Se", "4c", 0.4091, 0.25, 0.6817], ["Se", "4c", 0.4271, 0.25, 0.0952]], "relaxed_in": "r²SCAN", "starting_structure": "a measured one from the Crystallography Open Database"}, "values": {"electron_mass_mₑ": 3.2, "electron_masses_by_direction_mₑ": {"along b": 2.1, "along a": 3.1, "along c": 7.1}, "electron_density_of_states_mass_mₑ": 6.8, "effective_density_of_conduction_states_at_300_K_per_cm3": 4.5e+20, "conduction_bottom_at": "near k = (0, 0.45, 0)", "distance_to_the_next_conduction_band_of_its_spin_eV": 0.0, "hole_mass_mₑ": 2.7, "hole_masses_by_direction_mₑ": {"along b": 1.4, "along a": 4.3, "along c": 5.2}, "hole_density_of_states_mass_mₑ": 2.8, "effective_density_of_valence_states_at_300_K_per_cm3": 1.2e+20, "valence_top_at": "Γ", "distance_to_the_next_valence_band_of_its_spin_eV": 0.0}, "ground_state": {"method": "r²SCAN", "program": "dft", "energy_above_hull_meV_per_atom": 0, "magnetic_order": "antiferromagnetic"}, "notes_on_the_results": {"notes": ["The remaining notes are on the crystal's structure and ground state.", "Without a U, the gap in r²SCAN of a compound with moments on an open d shell can be several times too narrow."]}, "run_times": {"this_property": ["r²SCAN single point with band energies, 7 runs (20 atoms, 84 k-points, spin-polarised): from 25 s (bands at 1 k-point) to 2.0 min (bands at 320 k-points) on 16 vCPUs (AMD EPYC), summing to 8.8 min.", "BoltzTraP2, band interpolation and Boltzmann transport (20 atoms, 18 bands, 738 irreducible k-points): 34 s on 4 vCPUs (AMD EPYC).", "Together these used 2.4 vCPU-hours."]}}